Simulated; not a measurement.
{"formula": "Cs2CrCl5·4H2O", "space_group": "C2/c", "property": "Bader charges", "method": {"name": "r²SCAN+U (U = 1 eV on Cr), with Bader's analysis of the density", "program": "our DFT code", "known_error": "In our tests on over 100 crystals, our DFT code's and VASP's mean charges of an element differed by 0.01 e in the median, and by about 0.3 e at most, in perchlorates, where our DFT code's match a calculation with all the electrons."}, "notes": ["Sites are numbered by element in the order of the structure's list, and are given only where an element's atoms differ by 0.05 e or more.", "A Bader charge is not an oxidation state: in a salt it's usually smaller, and in an alloy it also counts how the atoms share the space.", "Our own script averages the atoms' charges, and gives any maximum of the density on a bond between two like atoms of a non-metal or metalloid to those atoms.", "The remaining notes are on the crystal's structure and ground state.", "In our tests on five chlorides and bromides, the gap in r²SCAN with a U was up to 1.5 eV too narrow.", "r²SCAN+U can choose the wrong magnetic order, or give one to a crystal that really has none."], "caution": "The crystal's structure or ground state is in some doubt; see the notes after the results.", "structure": {"cell": {"a": 19.387, "b": 6.084, "c": 14.067, "beta": 118.74}, "sites": [["Cs", "8f", 0.2019, 0.4889, 0.3276], ["Cr", "4a", 0, 0, 0], ["O", "8f", 0.0643, 0.1521, 0.9423], ["O", "8f", 0.0304, 0.2891, 0.4647], ["H", "8f", 0.0138, 0.3264, 0.389], ["H", "8f", 0.0349, 0.233, 0.874], ["H", "8f", 0.0853, 0.3417, 0.5073], ["H", "8f", 0.1055, 0.2553, 0.9919], ["Cl", "4e", 0, 0.5116, 0.25], ["Cl", "8f", 0.1084, 0.0094, 0.6712], ["Cl", "8f", 0.1909, 0.4909, 0.0697]], "relaxed_in": "r²SCAN+U (U = 1 eV on Cr)", "starting_structure": "a calculated one from the Materials Project"}, "values": {"mean_charges_e": {"Cs": 0.88, "Cr": 1.87, "O": -1.23, "H": 0.63, "Cl": -0.74}, "charges_of_unlike_sites_e": {"Cl1": -0.77, "Cl2": -0.69, "Cl3": -0.79}, "mean_basin_volumes_Å3": {"Cs": 38.9, "Cr": 8.2, "O": 17.0, "H": 2.0, "Cl": 34.7}}, "ground_state": {"method": "r²SCAN+U", "program": "our DFT code", "energy_above_hull_meV_per_atom": 0, "magnetic_order": "ferromagnetic", "kind_of_order_is_decided_in_this_method": false}, "notes_on_the_results": {"notes": ["The basins leave out 6% of the cell, where the density is under 0.001 electrons per bohr³.", "The remaining notes are on the crystal's structure and ground state.", "The crystal's relaxation moved far from the starting structure.", "The magnetic order is undecided, since the lowest states are too close to rank with confidence.", "The gap depends on the order: in r²SCAN+U and on the same k-points, another state, with opposed spins and no net moment, has a gap that is 0.08 eV wider."]}, "run_times": {"this_property": ["Our DFT code, r²SCAN+U single point with Bader charges (40 atoms, 60 k-points, spin-polarised): 30 s on 16 vCPUs (AMD EPYC)."]}}